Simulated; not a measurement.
{"subject": "Segregation of Cu in place of Si to the (110) twin boundary of NiSi (MnP type)", "series": ["Guests in place of Si at the (110) twin boundary of NiSi (MnP type), in which the guest changes", "Cu in place of Si at the grain boundaries of NiSi (MnP type), in which the boundary changes"], "method": "Plane-wave PAW r²SCAN, at a cutoff of 480 eV, with no spin–orbit coupling, zero-point energy or entropy. The periodic cell has 144 sites and one guest for every 0.68 nm² of the boundary, 8.3 Å from its images. Its size is fixed, and its second boundary, whose atoms are held, is 12.5 Å away. The learned potential PET-MAD proposed forms at the boundary from 42 starts. r²SCAN relaxed 5 of those forms, mostly the likeliest to be lowest. The perfect crystal, in a cell of 96 sites, was searched likewise. Throughout, the perfect crystal included, the guest replaces one Si atom. It may prefer another sort of site, which isn't compared here. A guest beside a vacancy wasn't tried, and a large one may lie lower there. Relaxations ran to 0.015 eV/Å, looser than the program's default, on 6 k-points with a Gaussian smearing of 0.25 eV. Each energy is a single point on 36 k-points, at a smearing of 0.15 eV, with a search for lower electronic states, extrapolated to no smearing. In those the program solves a few k-points and interpolates to the rest, which isn't its default, and the search's trials take a coarser mesh. The other cells' meshes are about as dense. The other methods are such single points on r²SCAN's lowest structures, scaled to their own volume of NiSi: PBEsol (360 eV, lengths × 0.9978) and RPBE (360 eV, lengths × 1.0162). Neighbours are an element's atoms up to 1.25 times as far as its nearest. A segregation energy is a form's energy less that of the guest's lowest form in the perfect crystal, so a negative one means that the boundary binds it. Whether the guest would dissolve or precipitate isn't tested.", "known_errors": "In our tests on 6 cases in conducting compounds, twice the area moved the lowest segregation energy by 0.03 eV on average (3% of the mean size, and at most 0.05 eV), and the change in the work of separation by 0.02 eV on average (2% of the mean size, and at most 0.03 eV). Harder searches on other potentials found a form over 0.05 eV lower, in the bulk or at the boundary, in 1 of 20 random cases, and on the faces in 1 of 20. The wider cells were of NiAl, RuAl and TiN, the searches were in those, ZrN and TaN, and neither had a silicide or an antisite.", "lab_check": "Too few measurements could be compared to pass or fail our segregation energies in conducting compounds. Against the only one, a loosely measured free energy in NiAl, r²SCAN bound the guest too strongly, by 438% of the measured size.", "clean_boundary": {"method": "r²SCAN", "crystal": "MnP type", "disorientation_deg": 66.63, "energy_J_m2": 0.647, "excess_volume_A": -0.05, "work_of_separation_J_m2": 3.24, "roomiest_hole_radius_A": 1.94, "roomiest_hole_radius_in_the_bulk_A": 1.93, "repeat_in_coincidence_cells": 1, "found_by": "A search of 999 trials on interatomic potentials, ranked by the learned PET-MAD, varied the grains' slide, the boundary's number of atoms and its repeat, at the crystal's composition. r²SCAN relaxed the lowest candidates, and this is the lowest of those that ended soundly, or the simplest that ties with it."}, "in_the_perfect_crystal": [{"form": "in place of Si", "r²SCAN": {"site_without_the_guest": {"neighbours": "6 Ni at a mean 2.34 Å and 4 Si at a mean 2.91 Å", "Voronoi_volume_A3": 12.3}, "guest_to_neighbours_A": {"Ni": [2.4, 2.42, 2.42, 2.48, 2.48, 2.48], "Si": [2.53, 2.53, 3.03, 3.06]}, "guest_Voronoi_volume_A3": 13.0, "largest_move_of_the_host_A": 0.16, "guest_Bader_charge_e": 0.05}}], "at_the_boundary": [{"form": "in place of Si, 0.4 Å from the plane (the tightest site)", "such_places_per_nm2": 5.88, "r²SCAN": {"site_without_the_guest": {"neighbours": "7 Ni at a mean 2.44 Å and 3 Si at a mean 2.59 Å", "Voronoi_volume_A3": 11.8}, "guest_to_neighbours_A": {"Si": [2.37, 2.48, 2.5], "Ni": [2.44, 2.46, 2.47, 2.48, 2.59, 2.63, 2.64]}, "guest_Voronoi_volume_A3": 12.2, "largest_move_of_the_host_A": 0.14, "guest_Bader_charge_e": 0.0, "segregation_energy_eV": -0.66}}, {"form": "in place of Si, 1.0 Å from the plane", "such_places_per_nm2": 5.88, "r²SCAN": {"site_without_the_guest": {"neighbours": "5 Ni at a mean 2.30 Å and 3 Si at a mean 2.55 Å", "Voronoi_volume_A3": 12.1}, "guest_to_neighbours_A": {"Ni": [2.34, 2.35, 2.38, 2.44, 2.47], "Si": [2.35, 2.45, 2.5]}, "guest_Voronoi_volume_A3": 12.2, "largest_move_of_the_host_A": 0.16, "guest_Bader_charge_e": -0.04, "segregation_energy_eV": -0.29}}, {"form": "in place of Si, 1.9 Å from the plane", "such_places_per_nm2": 5.88, "r²SCAN": {"site_without_the_guest": {"neighbours": "6 Ni at a mean 2.33 Å and 3 Si at a mean 2.80 Å", "Voronoi_volume_A3": 12.0}, "guest_to_neighbours_A": {"Ni": [2.39, 2.39, 2.41, 2.44, 2.47, 2.48], "Si": [2.47, 2.5, 3.05]}, "guest_Voronoi_volume_A3": 12.6, "largest_move_of_the_host_A": 0.2, "guest_Bader_charge_e": 0.02, "segregation_energy_eV": -0.2}}, {"form": "in place of Si, 3.3 Å from the plane", "such_places_per_nm2": 5.88, "r²SCAN": {"site_without_the_guest": {"neighbours": "6 Ni at a mean 2.34 Å and 4 Si at a mean 2.88 Å", "Voronoi_volume_A3": 12.2}, "guest_to_neighbours_A": {"Si": [2.39, 2.6, 2.99], "Ni": [2.41, 2.42, 2.44, 2.45, 2.46, 2.51]}, "guest_Voronoi_volume_A3": 12.8, "largest_move_of_the_host_A": 0.21, "guest_Bader_charge_e": 0.04, "segregation_energy_eV": -0.05}}, {"form": "in place of Si, 2.2 Å from the plane (the roomiest site)", "such_places_per_nm2": 5.88, "r²SCAN": {"site_without_the_guest": {"neighbours": "6 Ni at a mean 2.36 Å and 4 Si at a mean 2.88 Å", "Voronoi_volume_A3": 12.5}, "guest_to_neighbours_A": {"Ni": [2.41, 2.42, 2.43, 2.5, 2.52, 2.52], "Si": [2.5, 2.57, 2.93, 3.06]}, "guest_Voronoi_volume_A3": 13.1, "largest_move_of_the_host_A": 0.17, "guest_Bader_charge_e": 0.04, "segregation_energy_eV": -0.03}}], "lowest_form": {"segregation_energy_eV": {"r²SCAN": -0.66, "PBEsol": -0.66, "RPBE": -0.6}, "agreement": "The methods agree on the sign. In r²SCAN, PBEsol and RPBE the boundary binds the guest. They span 0.06 eV, or 9% of the largest."}, "cohesion": {"method": "The cell is parted at a cut whose work is within 3% of the least that was found for the clean boundary, by 13 Å of vacuum, with a dipole correction, and relaxed. The change in the work of separation is the guest's energy on the faces less that in its lowest form at the boundary (Rice and Wang's measure), so a positive one strengthens it and a negative one embrittles it. This is ideal brittle parting, with no plasticity, and it matters only as far as the guest gathers there. r²SCAN relaxed 6 of the potential's forms on the faces.", "lab_check": "Too few measurements could be compared to pass or fail our changes to cohesion in conducting compounds. r²SCAN had the right sign for 0 of 2 guests that mechanical tests find to strengthen NiAl's boundaries, or for 2 of 2 with the guest left where the cut finds it. No other compound was checked.", "doubts": ["Some of these results are doubtful; see the notes after them."], "with_the_guest_in_its_lowest_form_on_or_just_under_either_face": {"form": "in the outermost plane of a face that ends in Ni and Si, with one Si site left empty on the other face", "r²SCAN": {"site_without_the_guest": {"neighbours": "4 Ni at a mean 2.40 Å and 2 Si at a mean 2.50 Å"}, "guest_to_neighbours_A": {"Si": [2.34, 2.35, 2.48], "Ni": [2.43, 2.46, 2.56, 2.62]}, "largest_move_of_the_host_A": 0.25, "guest_Bader_charge_e": 0.02, "change_in_work_function_eV": 0.01}, "at_this_coverage": {"r²SCAN": {"J_m2": 0.1, "percent_of_the_clean_work": 3.0}}}, "with_the_guest_left_where_that_cut_finds_it": "the same form", "notes_on_the_results": {"doubts": ["So its faces are metastable, and the value of a guest that disturbs them is unsure by up to about 0.3 eV."]}}, "structure": {"about": "The lowest form at the boundary, relaxed in r²SCAN, in Å, from the guest outwards. The boundary is normal to z.", "cell": [[5.569, 6.108, 0.0], [-5.569, 6.108, 0.0], [0.0, 0.0, 25.082]], "atoms": "Cu 0.00 0.00 0.00; Si -1.92 -0.67 1.20; Ni 2.26 0.86 0.33; Ni 1.58 -1.62 -0.96; Ni -0.64 -2.36 0.34; Si 0.76 2.28 -0.60; Ni -1.41 1.75 -1.04; Si 0.90 0.88 2.16; Ni -0.62 -0.46 -2.47; Ni -1.29 1.56 1.67; Ni 1.49 -1.40 1.67; Ni -0.60 -0.55 3.11; Si -1.83 -2.17 -1.59; Si 2.71 0.18 -1.89; Si -0.04 1.75 -2.92; Si -2.82 0.19 -1.92; Ni -3.40 0.79 0.31; Si -0.02 -2.85 2.56; Si 0.91 -1.87 -3.29; Si 0.82 -3.75 -0.65; Si 3.62 -0.66 1.27; Ni -0.62 3.86 0.31; Ni 2.18 2.49 -2.49; Si -0.03 3.28 2.56; Ni 1.50 0.35 -3.87; Si -2.77 3.03 0.72; Si -2.77 -3.07 0.71; Ni -4.03 -1.60 -0.98; Si -1.86 1.18 3.95; Ni 2.19 2.58 3.03; Ni -4.10 -1.38 1.64; Si -1.88 3.93 -1.63; Si 2.77 -1.29 3.58; Si -2.81 -1.28 3.56; Ni 1.50 0.43 4.44; Si -1.89 -0.38 -4.35; Ni -1.30 -4.48 -1.04; Ni -1.28 -2.64 -3.84; Ni 2.16 -3.62 -2.56; Ni -1.23 -4.59 1.64; Ni 2.20 -3.52 3.07; Si -4.64 0.88 2.24; Si -0.04 -4.36 -2.97; Ni -1.28 3.47 -3.85; Ni -1.28 -2.69 4.50; Ni -0.60 1.32 -5.21; Si 0.93 4.22 -3.31; Si -0.01 -0.98 5.37; Si 3.70 1.19 3.94; Ni 4.98 -0.48 -2.43; Ni -4.07 0.34 -3.89; Si 3.68 -0.38 -4.34; Si 0.91 2.68 4.96; Ni -1.28 3.41 4.51; Si 2.76 2.06 -4.75; Si -2.80 2.05 -4.77; Ni 4.97 -0.54 3.17; Ni 2.18 -1.80 -5.26; Si 0.04 6.05 -0.12; Ni -4.06 0.43 4.48; Ni -0.59 1.27 5.89; Si 0.90 -3.42 4.97; Si 0.92 -0.08 -6.14; Si -0.02 -2.51 -5.75; Ni 2.19 -1.72 5.84; Ni -3.39 -1.80 -5.27; Si -0.02 3.59 -5.76; Ni -1.28 -0.79 -6.64; Ni -3.38 -1.72 5.84; Si 2.77 0.55 6.37; Si -2.79 0.55 6.38; Ni -0.61 -4.79 -5.22; Ni 1.50 2.19 -6.68; Si 0.00 5.12 5.40; Ni -1.27 -0.85 7.31; Si -1.86 1.46 -7.13; Si -1.86 2.99 6.77; Ni -0.60 -4.84 5.89; Si -1.86 -3.12 6.77; Si -4.65 -0.08 -6.15; Ni 1.51 2.27 7.26; Ni 1.50 -3.91 -6.69; Ni 4.29 -0.79 -6.64; Si 0.92 -1.58 7.75; Si 3.70 1.47 -7.13; Si 0.00 0.85 8.19; Ni 2.19 0.05 -8.06; Ni 1.51 -3.84 7.26; Si 2.78 -2.21 -7.57; Si -2.79 -2.21 -7.57; Ni 4.29 -0.85 7.31; Ni -0.60 -2.93 -8.02; Si -0.01 -0.71 -8.59; Ni -0.60 3.18 -8.03; Ni -3.38 0.05 -8.06; Ni 2.19 0.13 8.65; Si 0.92 4.53 7.75; Si 0.94 1.77 -8.95; Ni -0.59 -3.00 8.68; Ni -0.59 3.11 8.68; Ni -3.38 0.13 8.65; Ni -1.27 1.03 -9.36; Si 0.00 -5.26 8.20; Si -1.84 -1.28 9.57; Ni 1.50 -2.11 -9.49; Si 2.78 2.35 9.21; Si -2.79 2.35 9.21; Si 0.94 -4.34 -8.95; Si -0.01 5.40 -8.59; Ni -1.28 0.95 10.11; Ni 1.52 -2.02 9.98; Si 3.72 -1.28 9.57; Ni 4.30 1.03 -9.36; Ni 1.50 4.00 -9.49; Si -1.83 -2.79 -9.99; Si 0.95 0.27 10.61; Si -2.77 -0.40 -10.30; Si 2.79 -0.40 -10.30; Si -1.83 3.32 -9.99; Ni 1.52 4.09 9.98; Ni -0.61 -1.04 -10.92; Ni 4.28 0.95 10.11; Si 0.01 2.66 10.92; Ni 2.23 1.86 -10.90; Si 0.08 1.14 -11.26; Si 0.01 -3.45 10.92; Ni -3.34 1.86 -10.90; Si -4.62 0.27 10.61; Ni -0.55 -1.19 11.52; Ni 2.17 2.02 11.55; Ni -0.61 5.07 -10.92; Si 0.88 -2.56 -11.82; Ni -3.40 2.02 11.55; Si 0.08 -4.97 -11.26; Ni 1.53 -0.34 -12.22; Si -2.70 -1.91 11.88; Si 2.87 -1.91 11.88; Si 0.88 3.55 -11.82; Ni -0.55 4.92 11.52; Si -1.90 0.50 12.44; Ni -1.25 2.72 -12.24; Ni -1.25 -3.39 -12.24; Ni -4.04 -0.34 -12.22; Si 3.67 0.50 12.44"}, "run_times": ["relaxations with the learned potential PET-MAD, which propose the guest's sites, 3 runs (96 to 144 atoms): 55 to 426 s each on 16 vCPUs (AMD EPYC, Intel Xeon).", "r²SCAN relaxation, 20 runs (96 to 144 atoms): 98 to 1,004 s each on 8 vCPUs (AMD EPYC).", "r²SCAN single point, with a search for lower electronic states, in the DFT code, 2 runs (96 atoms): 336 to 435 s each on 8 vCPUs (AMD EPYC).", "PBEsol stresses of the perfect crystal, for its lattice, in the DFT code (8 atoms): 54 s on 16 vCPUs (AMD EPYC).", "PBEsol single point, with a search for lower electronic states, in the DFT code, 2 runs (96 atoms): 165 to 261 s each on 8 vCPUs (AMD EPYC).", "RPBE stresses of the perfect crystal, for its lattice, in the DFT code (8 atoms): 49 s on 16 vCPUs (AMD EPYC).", "RPBE single point, with a search for lower electronic states, in the DFT code, 2 runs (96 atoms): 156 to 280 s each on 8 vCPUs (AMD EPYC).", "r²SCAN single point, with a search for lower electronic states, in the DFT code, 6 runs (144 atoms): 37 to 61 s each on one H200.", "r²SCAN single point, with a search for lower electronic states, in the DFT code, 2 runs (144 atoms): 44 to 63 s each on one H100.", "PBEsol single point, with a search for lower electronic states, in the DFT code, 3 runs (144 atoms): 22 to 37 s each on one H200.", "PBEsol single point, with a search for lower electronic states, in the DFT code (144 atoms): 23 s on one H100.", "RPBE single point, with a search for lower electronic states, in the DFT code, 3 runs (144 atoms): 19 to 34 s each on one H200.", "RPBE single point, with a search for lower electronic states, in the DFT code (144 atoms): 23 s on one H100.", "r²SCAN single point, with a search for lower electronic states, in the DFT code (144 atoms): 649 s on 16 vCPUs (AMD EPYC)."]}